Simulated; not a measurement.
{"formula": "Tl3AlCl6", "space_group": "Cmc2_1", "property": "electric field gradients and quadrupole couplings", "method": {"name": "r²SCAN+rVV10", "program": "dft", "known_error": "In our tests on 74 crystals, 83 quadrupole couplings of various elements lay typically 10% from the measured ones, and within 25% four times in five, though small ones can be far off."}, "notes": ["The gradients are for atoms at rest. Vzz is the tensor's principal value of largest size. A coupling is the size of eQVzz/h, for the isotope's tabulated quadrupole moment Q (Stone, IAEA, INDC(NDS)-0833, 2021). A site's number counts its element's sites in the structure's order.", "Spin–orbit coupling is left out, which can move the gradients at and beside Tl. In our tests it moved some heavy elements' by next to nothing, and Bi's in Bi₂Se₃ by over half.", "We haven't compared a gradient at Tl1 and Tl2 with measurement, so the known error doesn't cover it.", "The remaining notes are on the crystal's structure and ground state.", "Without spin–orbit coupling, the gap in r²SCAN+rVV10 of a halide of Tl or Pb is typically about 10% too narrow.", "With spin–orbit coupling a gap in r²SCAN+rVV10 is usually too narrow, so it needn't be nearer the real one than the gap without."], "caution": "Some of these results are doubtful; see the notes after them.", "values": {"sites": {"Tl1": {"Vzz_1e21_V_per_m2": 1.71, "asymmetry": 0.68}, "Tl2": {"Vzz_1e21_V_per_m2": 15.4, "asymmetry": 0.76}, "Al": {"Vzz_1e21_V_per_m2": 0.61, "asymmetry": 0.86, "isotope": "27Al", "quadrupole_coupling_size_MHz": 2.16, "highest_NQR_line_MHz": 0.586}, "Cl1": {"Vzz_1e21_V_per_m2": 11.8, "asymmetry": 0.12, "Vzz_axis": "towards a neighbouring Al", "isotope": "35Cl", "quadrupole_coupling_size_MHz": 23.2, "highest_NQR_line_MHz": 11.6}, "Cl2": {"Vzz_1e21_V_per_m2": 11.3, "asymmetry": 0.13, "Vzz_axis": "towards a neighbouring Al", "isotope": "35Cl", "quadrupole_coupling_size_MHz": 22.4, "highest_NQR_line_MHz": 11.2}, "Cl3": {"Vzz_1e21_V_per_m2": 10.8, "asymmetry": 0.24, "Vzz_axis": "towards a neighbouring Al", "isotope": "35Cl", "quadrupole_coupling_size_MHz": 21.3, "highest_NQR_line_MHz": 10.7}, "Cl4": {"Vzz_1e21_V_per_m2": 2.18, "asymmetry": 0.99, "isotope": "35Cl", "quadrupole_coupling_size_MHz": 4.3, "highest_NQR_line_MHz": 2.48}}}, "structure": {"cell": {"a": 10.935, "b": 15.703, "c": 7.506}, "sites": [["Tl", "4a", 0, 0.0999, 0], ["Tl", "8b", 0.1788, 0.4055, 0.0201], ["Al", "4a", 0, 0.2944, 0.5787], ["Cl", "4a", 0, 0.2644, 0.3021], ["Cl", "4a", 0, 0.4309, 0.6167], ["Cl", "8b", 0.1608, 0.2454, 0.7075], ["Cl", "8b", 0.1707, 0.0069, 0.2635]], "relaxed_in": "r²SCAN+rVV10", "starting_structure": "a calculated one from the Alexandria database"}, "ground_state": {"method": "r²SCAN+rVV10", "program": "dft", "energy_above_hull_meV_per_atom": 46, "magnetic_order": "none"}, "notes_on_the_results": {"notes": ["By Löwdin's projections, Cl1's p orbital along the axis of Vzz holds 1.68 electrons, and the two across it 1.89 each on average; Cl2's p orbital along the axis of Vzz holds 1.68 electrons, and the two across it 1.88 each on average; Cl3's p orbital along the axis of Vzz holds 1.69 electrons, and the two across it 1.87 each on average. These counts move charge from anions to cations, so they compare only between sites with like neighbours, and to about 0.03 electron. In our tests such counts followed large changes of a gradient, but not always those of about 10%.", "Where the asymmetry is near 1, Vzz's sign and axis say little.", "The remaining notes are on the crystal's structure and ground state.", "The crystal's relaxation moved far from the starting structure.", "The crystal's strongest bonds, judged by their lengths, formed chains before its relaxation, and now form a three-dimensional network."]}, "run_times": {"this_property": ["r²SCAN+rVV10 single point with electric field gradients (20 atoms, 75 k-points): 17 s on 16 vCPUs (AMD EPYC).", "r²SCAN+rVV10 single point (20 atoms, 75 k-points): 33 s on 16 vCPUs (Intel Xeon).", "Together these used 13 vCPU-minutes."]}}